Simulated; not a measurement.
{"property": "hyperfine couplings of a paramagnetic defect, as ESR and ENDOR would see them", "host": "diamond", "formula": "C", "defect": "O on a site of C", "symbol": "O_C", "charge": -1, "spin_S": "1/2", "method": "Every coupling is calculated by DFT, and not measured, in the plane-wave PAW program VASP 6.6.1 (a patched build), with the tensors as in Szász, Hornos, Marsman and Gali (Phys. Rev. B 88, 075202). Each is under its method's name: the screened hybrid HSE06; DD-PBE0, an unscreened hybrid with a share of 1/ε∞ = 0.173 of exact exchange (with ε∞ from r²SCAN in our DFT code); the meta-GGA r²SCAN; or the GGA PBEsol. With less exact exchange a trapped carrier tends to spread further. The cell has 216 sites, on r²SCAN's lattice from our DFT code, with the Γ point alone, a cutoff of 400 eV and the PAW files C and O. The starting structure and the spin came from an earlier search over sites, shapes and spins, in r²SCAN and HSE06 in our DFT code. HSE06 relaxed it at that spin, aiming at forces under 0.05 eV/Å. Each method was then made self-consistent at that one structure and spin, from HSE06's orbitals. The contact term includes VASP's perturbative term for the core's polarisation at C and O, which VASP finds with a GGA's potential in every method. The calculation is scalar-relativistic, with no spin–orbit coupling, and so has no g shift and no orbital term. It has no vibrations either. Nuclear spins, moments and abundances are from EasySpin's table, after Stone (IAEA INDC(NDS)-0658 and 0650).", "lab_check": "For nuclei other than transition-metal guests' own, the method passed its check against 73 measured couplings of 45 centres: HSE06's median error in a coupling's size was 7%, with 65 within 30%. DD-PBE0's was 7%, r²SCAN's 10% and PBEsol's 19%. HSE06's median error in 16 measured quadrupole couplings' sizes was 8%, and 58 of 71 centres had the point group of their source's model. Signs weren't checked, and many of the measured values were read from abstracts or from others' tables. Another 8 measured centres have no finished calculation.", "known_error": "In tests in HSE06 on a few centres, the largest coupling of the atom with the most spin changed by up to 7% in a cell twice as large (5 centres, in SiC, AlN, Si₃N₄ and HfO₂), by up to 3% with a higher cutoff and finer grids (9 centres), and by under 1% when relaxed further (10). In the first two of those tests, weaker couplings changed by up to 11% and 6%. All of those were at the Γ point. For five more centres in smaller cells of InGaZnO₄, In₂O₃ and ZnO, three of them at a mean-value point, the higher cutoff and finer grids changed none by over 4%. In narrower gaps the spin reaches further, and the errors are larger: for Se⁺ in Si, in PBEsol, 512 sites on a mesh changed the nearest Si's coupling by about 20%, and a weaker one by over a factor of two. Each PAW file was tested on a few small radicals or free ions, against all-electron X2C in PySCF in the same functional, with the coupling's operator by our own code. Each isotope below has VASP's error in a for the worst test with s-like spin, and for the worst with pure p or d spin, whose a comes from polarisation alone, where there was such a test. Those errors are percentages of the all-electron HSE06 value, and a positive one lies on the side away from zero. With p or d spin, much of r²SCAN's and PBEsol's difference from HSE06 in a is this error in the core's treatment, so b and the atoms' spins compare the functionals more fairly. The field gradients weren't tested in that way. Quadrupole couplings of B, Zn, Ga, Ge and In may be somewhat off. Searching 61 defects again, with three times the random moves, found a lower state at 7 of their 183 stable charges (4%).", "definitions": "Couplings are for H = S·A·I, with the state's whole spin S, and include the sign of the isotope's magnetic moment. The isotropic part a is the contact term. The axial part b is half of the dipolar principal value of largest size, so an axial tensor has a + 2b along its axis and a − b across it. At g = 2, 28.0 MHz splits a line by 1 mT. Vzz is the electric field gradient's principal value of largest size, and η is |Vxx − Vyy|/|Vzz|. In the methods other than HSE06, b and Vzz are from the principal values whose axes lie nearest to HSE06's. An atom's spin is the net spin, in electrons, of all the space that is nearer to it than to any other atom, so a vacancy's is shared among its neighbours. The parts by angular momentum are those within its PAW sphere, which misses much of a diffuse orbital and can take in some of a neighbour's. Places are in Å from the defect's middle. They and the axes are in the Cartesian frame of the primitive cell below. A small v is a vacancy.", "structure_in_HSE06": {"in_words": "One O lies 0.41 Å from a 4-fold site of C, with 2 C at 1.39 Å.", "atoms_as_element_x_y_z_spin": ["O 0.00 0.00 0.00 0.10", "C -0.61 0.93 -0.83 0.00", "C -0.61 -0.83 0.93 0.00", "C 1.47 -0.99 -0.99 0.55", "C 1.47 1.09 1.09 0.19"]}, "spin_on_all_atoms_by_element": {"HSE06": {"C": 0.9, "O": 0.1}, "DD-PBE0": {"C": 0.9, "O": 0.1}, "r²SCAN": {"C": 0.91, "O": 0.09}, "PBEsol": {"C": 0.91, "O": 0.09}}, "isotopes": {"¹⁷O": {"I": "5/2", "γ/2π_MHz/T": -5.774, "Q_barn": -0.0256, "natural_abundance_percent": 0.038, "tests_on_radicals": {"with s-like spin": {"all_electron_a_in_HSE06_MHz": -275, "VASP's_error_percent": {"HSE06": 3, "r²SCAN": 15, "PBEsol": 6}}, "with pure p spin": {"all_electron_a_in_HSE06_MHz": -58.8, "VASP's_error_percent": {"HSE06": 5, "r²SCAN": 69, "PBEsol": 19}}, "VASP's_error_in_b_in_HSE06_percent": 2}}, "¹³C": {"I": "1/2", "γ/2π_MHz/T": 10.708, "natural_abundance_percent": 1.07, "tests_on_radicals": {"with s-like spin": {"all_electron_a_in_HSE06_MHz": 288, "VASP's_error_percent": {"HSE06": 1, "r²SCAN": 9, "PBEsol": 5}}, "with pure p spin": {"all_electron_a_in_HSE06_MHz": 83.2, "VASP's_error_percent": {"HSE06": 5, "r²SCAN": 40, "PBEsol": 19}}, "VASP's_error_in_b_in_HSE06_percent": 3}}}, "about_the_shells": "No symmetry was imposed on the runs. The approximate point group has those of the crystal's operations that keep the nearby atoms within 0.07 Å (0.2 Å in a flexible network, if its bonds match), and the main spins and their couplings within 15%, in HSE06 or on a mesh if one was run. Spins and tensors are averaged over it, since the supercell and its k-point often have less symmetry than the defect. Where they split like nuclei by more than that, the group found is too low. A shell is the nuclei of one element that lie about as far from the defect's middle and whose principal values match within about 5% of the largest, by symmetry or by chance. Its values are their mean, and its place, neighbours and axis are those of one of them. Only the defect's own atoms, those with the most spin and the most strongly coupled are given, and none that lies nearly as close to the defect's image in the next cell. The values are for one frozen structure, whose spin can be gathered on fewer atoms than ESR finds. A real centre that hops or tunnels between like distortions shows their average, and one on another of the host's sites may differ.", "approximate_point_group": "Cs", "shells": [{"nucleus": "¹⁷O", "count": 1, "role": "the defect's own", "place_Å": "0.00 0.00 0.00", "from_the_nearest_atom_with_the_most_spin_Å": 2.03, "neighbours": "2 C at 1.39 Å", "spin_on_each_atom": {"HSE06": 0.097, "DD-PBE0": 0.096, "r²SCAN": 0.094, "PBEsol": 0.092}, "spin_in_its_sphere_in_HSE06": {"s": 0.005, "p": 0.077}, "isotropic_a_MHz": {"HSE06": -35.0, "DD-PBE0": -21.1, "r²SCAN": -49.7, "PBEsol": -7.86}, "core's_part_of_a_in_HSE06_MHz": 14.7, "axial_b_MHz": {"HSE06": -14.5, "DD-PBE0": -14.4, "r²SCAN": -13.3, "PBEsol": -13.7}, "principal_values_in_HSE06_MHz": [-64.0, -24.7, -16.4], "axis_of_b_in_HSE06": "-0.33 0.67 0.67", "quadrupole_coupling_eQVzz/h_MHz": {"HSE06": -12.6, "DD-PBE0": -12.5, "r²SCAN": -12.4, "PBEsol": -11.7}, "η_in_HSE06": 0.64}, {"nucleus": "¹³C", "count": 1, "role": "the one with the most spin in HSE06", "place_Å": "1.47 -0.99 -0.99", "neighbours": "3 C at 1.47 to 1.49 Å", "spin_on_each_atom": {"HSE06": 0.548, "DD-PBE0": 0.502, "r²SCAN": 0.553, "PBEsol": 0.388}, "spin_in_its_sphere_in_HSE06": {"s": 0.035, "p": 0.355}, "isotropic_a_MHz": {"HSE06": 168, "DD-PBE0": 150, "r²SCAN": 203, "PBEsol": 107}, "core's_part_of_a_in_HSE06_MHz": -77.5, "axial_b_MHz": {"HSE06": 65.2, "DD-PBE0": 60.2, "r²SCAN": 68.1, "PBEsol": 46.3}, "principal_values_in_HSE06_MHz": [298, 103, 103], "axis_of_b_in_HSE06": "0.58 -0.58 -0.58"}, {"nucleus": "¹³C", "count": 1, "place_Å": "1.47 1.09 1.09", "from_the_nearest_atom_with_the_most_spin_Å": 2.94, "neighbours": "3 C at 1.46 to 1.48 Å", "spin_on_each_atom": {"HSE06": 0.19, "DD-PBE0": 0.221, "r²SCAN": 0.187, "PBEsol": 0.26}, "spin_in_its_sphere_in_HSE06": {"s": 0.014, "p": 0.123}, "isotropic_a_MHz": {"HSE06": 74.0, "DD-PBE0": 79.1, "r²SCAN": 76.4, "PBEsol": 80.3}, "core's_part_of_a_in_HSE06_MHz": -26.2, "axial_b_MHz": {"HSE06": 22.9, "DD-PBE0": 26.5, "r²SCAN": 23.0, "PBEsol": 30.5}, "principal_values_in_HSE06_MHz": [120, 51.2, 51.1], "axis_of_b_in_HSE06": "0.56 0.59 0.59"}, {"nucleus": "¹³C", "count": 2, "place_Å": "3.10 -2.64 -0.83", "from_the_nearest_atom_with_the_most_spin_Å": 2.32, "neighbours": "4 C at 1.53 to 1.55 Å", "spin_on_each_atom": {"HSE06": 0.032, "DD-PBE0": 0.03, "r²SCAN": 0.033, "PBEsol": 0.026}, "spin_in_its_sphere_in_HSE06": {"s": 0.006, "p": 0.017}, "isotropic_a_MHz": {"HSE06": 40.1, "DD-PBE0": 37.3, "r²SCAN": 42.6, "PBEsol": 31.9}, "core's_part_of_a_in_HSE06_MHz": -2.89, "axial_b_MHz": {"HSE06": 3.64, "DD-PBE0": 3.39, "r²SCAN": 3.77, "PBEsol": 2.71}, "principal_values_in_HSE06_MHz": [47.3, 36.6, 36.2], "axis_of_b_in_HSE06": "0.60 -0.57 -0.56"}, {"nucleus": "¹³C", "count": 2, "place_Å": "2.21 -1.73 0.04", "from_the_nearest_atom_with_the_most_spin_Å": 1.47, "neighbours": "4 C at 1.47 to 1.55 Å", "spin_on_each_atom": {"HSE06": -0.006, "DD-PBE0": -0.004, "r²SCAN": -0.008, "PBEsol": 0.002}, "spin_in_its_sphere_in_HSE06": {"s": -0.004, "p": -0.016}, "isotropic_a_MHz": {"HSE06": -24.8, "DD-PBE0": -21.4, "r²SCAN": -24.5, "PBEsol": -14.1}, "core's_part_of_a_in_HSE06_MHz": 3.14, "axial_b_MHz": {"HSE06": 0.97, "DD-PBE0": 0.97, "r²SCAN": 1.06, "PBEsol": 0.9}, "principal_values_in_HSE06_MHz": [-26.1, -25.4, -22.9], "axis_of_b_in_HSE06": "-0.52 0.61 -0.60"}, {"nucleus": "¹³C", "count": 1, "place_Å": "1.30 -2.64 -2.64", "from_the_nearest_atom_with_the_most_spin_Å": 2.34, "neighbours": "4 C at 1.53 to 1.55 Å", "spin_on_each_atom": {"HSE06": 0.02, "DD-PBE0": 0.018, "r²SCAN": 0.02, "PBEsol": 0.015}, "spin_in_its_sphere_in_HSE06": {"s": 0.003, "p": 0.01}, "isotropic_a_MHz": {"HSE06": 21.1, "DD-PBE0": 18.8, "r²SCAN": 21.8, "PBEsol": 14.1}, "core's_part_of_a_in_HSE06_MHz": -1.72, "axial_b_MHz": {"HSE06": 2.43, "DD-PBE0": 2.23, "r²SCAN": 2.49, "PBEsol": 1.71}, "principal_values_in_HSE06_MHz": [26.0, 18.9, 18.5], "axis_of_b_in_HSE06": "-0.47 0.62 0.62"}, {"nucleus": "¹³C", "count": 1, "place_Å": "0.43 -1.74 -1.74", "from_the_nearest_atom_with_the_most_spin_Å": 1.49, "neighbours": "4 C at 1.49 to 1.55 Å", "spin_on_each_atom": {"HSE06": -0.005, "DD-PBE0": -0.004, "r²SCAN": -0.007, "PBEsol": 0.002}, "spin_in_its_sphere_in_HSE06": {"s": -0.003, "p": -0.014}, "isotropic_a_MHz": {"HSE06": -20.2, "DD-PBE0": -16.9, "r²SCAN": -18.5, "PBEsol": -9.31}, "core's_part_of_a_in_HSE06_MHz": 2.59, "axial_b_MHz": {"HSE06": 0.98, "DD-PBE0": 1.03, "r²SCAN": 1.11, "PBEsol": 1.05}, "principal_values_in_HSE06_MHz": [-21.7, -20.6, -18.2], "axis_of_b_in_HSE06": "0.51 0.61 0.61"}, {"nucleus": "¹³C", "count": 2, "place_Å": "1.30 -2.60 0.93", "from_the_nearest_atom_with_the_most_spin_Å": 2.51, "neighbours": "4 C at 1.54 to 1.55 Å", "spin_on_each_atom": {"HSE06": 0.009, "DD-PBE0": 0.008, "r²SCAN": 0.01, "PBEsol": 0.008}, "spin_in_its_sphere_in_HSE06": {"s": 0.002, "p": 0.006}, "isotropic_a_MHz": {"HSE06": 17.4, "DD-PBE0": 17.2, "r²SCAN": 18.9, "PBEsol": 17.3}, "core's_part_of_a_in_HSE06_MHz": -0.78, "axial_b_MHz": {"HSE06": 1.45, "DD-PBE0": 1.39, "r²SCAN": 1.53, "PBEsol": 1.19}, "principal_values_in_HSE06_MHz": [20.4, 16.1, 15.9], "axis_of_b_in_HSE06": "0.29 0.80 -0.53"}], "agreement_between_methods": {"about": "Each is against HSE06. The overlap is 1 − Σ|s − s′|/Σ(|s| + |s′|) over all atoms, and is 1 where their spins are the same. The counts and the mean are over the shells above that have a principal value of 5 MHz or more in HSE06, and the mean is of the changes' sizes, in the principal value whose axis lies nearest to that of HSE06's largest.", "DD-PBE0": {"overlap_of_the_atoms'_spins": 0.95, "shells_with_the_same_sign_of_a": "8 of 8", "same_strongest_shell": true, "mean_change_in_the_largest_principal_value_percent": 11}, "r²SCAN": {"overlap_of_the_atoms'_spins": 0.98, "shells_with_the_same_sign_of_a": "8 of 8", "same_strongest_shell": true, "mean_change_in_the_largest_principal_value_percent": 8}, "PBEsol": {"overlap_of_the_atoms'_spins": 0.83, "shells_with_the_same_sign_of_a": "8 of 8", "same_strongest_shell": true, "mean_change_in_the_largest_principal_value_percent": 30}}, "host_crystal": {"space_group": "Fd-3m", "primitive_cell_Å": ["0.0000 1.7799 -1.7799", "-1.7799 -1.7799 0.0000", "0.0000 1.7799 1.7799"], "supercell_matrix": [[-3, 0, 3], [-3, 0, -3], [-3, -6, -3]], "nearest_image_Å": 10.7}, "run_times": ["a rough start in PBEsol or PBEsol+U, an HSE06 relaxation, and the couplings in HSE06 and then in the three other methods, in VASP (216 atoms): 3,566 s on 16 vCPUs (Intel Xeon)."]}